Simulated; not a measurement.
{"material": "amorphous SiO₂/largely crystalline HfO₂ with an oxide layer of 75% Dy and 25% Ti", "family": "dipole layers between amorphous silica and largely crystalline hafnia", "design": {"dopant": "Dy", "codopant": "Ti", "share": 25}, "added_cations_1e14_per_cm2": {"Dy": 5.44, "Ti": 1.81}, "method": "Learned potentials made this structure. NEP89 quenched the two films, and PET-MAD relaxed them, and then, with every mass set to 25 u, melted the middle of the stack at 5000 K, held it at 3200 K for 4.5 ps, cooled it to 1400 K in 9 ps and then to 100 K, and relaxed it. r²SCAN in our DFT code at 500 eV (PAW, Γ point, dipole correction) then relaxed it for up to 12 steps, towards 0.12 eV/Å. Atoms tagged 0 stayed where the potentials put them, and those tagged 2 moved as one body. The undoped stacks' and crystalline oxides' values were calculated beforehand in our DFT code, with the same PAW files. A threshold shift is the vacuum step of a blank, which is the same stack with a layer of HfO₂, less this stack's. The learned potential is poor for open 4f shells, so it melted Y in place of Dy, and only the DFT relaxation tells the two apart. There Dy is trivalent, with its 4f electrons held in the core, so their levels are left out of the gap.", "check_against_measurements": "This method missed its check: for six elements, differences between mean shifts were 0.32 V off, where 0.25 was allowed and predicting no change gives 0.44. That supports a large change's direction, and not its size. The other quantities are unchecked. Measured with Dy alone, in other stacks: about −0.25 V from a 1 nm cap, of which an unknown share reached the interface (Van Elshocht et al., Journal of Vacuum Science and Technology B 27, 209, 2009). Measured with Ti alone, in other stacks: about +0.25 V for 1 nm of its oxide (Maeng et al., Applied Physics Letters 96, 082905, 2010).", "limits": "There is no silicon channel, gate metal or fixed charge, and the layer was put at the interface by hand. The potentials have no explicit long-range electrostatics. PET-MAD's energies favour large dipoles more than r²SCAN's do, so it probably exaggerates differences between layers. The slab's free faces can set its gap. The melt's height is fixed by an assumed volume for each oxide, which the added thickness mostly repeats.", "note": "This is one small glass. Its step scatters from glass to glass by 0.6 to 1.2 V, depending on the layer, so only the mean of many is a prediction. A state's shares are as our DFT code divides it among the atoms, and another division would give other shares.", "caution": "Some of these results are doubtful; see the notes after them.", "zero_of_the_shifts": "The blank only adds HfO₂ to HfO₂, which should shift nothing, yet its vacuum step lies 0.26 ± 0.05 V from that of the stack with no layer, for an unknown cause. So the zero of these shifts is unsure by about that much, and those from the blank were mostly more negative than the measured ones. This layer's mean shift is negative from the blank and positive from the stack with no layer, so the calculation doesn't show which way it moves a threshold.", "threshold_shift_of_all_cells_V": {"mean": -0.188, "standard_error": 0.069, "cells": 127, "mean_from_the_stack_with_no_layer": 0.077}, "r2SCAN": {"vacuum_step_hafnia_less_silica_eV": 0.302, "slab_gap_eV": 2.415, "highest_filled_state_shares": {"Si": 0.0, "O": 0.96, "Hf": 0.04, "Ti": 0.0, "Dy": 0.0}, "lowest_empty_state_shares": {"Si": 0.01, "O": 0.21, "Hf": 0.0, "Ti": 0.74, "Dy": 0.03}, "threshold_shift_V": -2.08, "largest_force_left_eV_per_angstrom": 0.114, "dopants": {"Dy": {"effective_coordination_number": 5.72, "oxygen_bond_angstrom": 2.291, "share_of_its_oxygens_on_Si": 0.5, "share_of_its_oxygens_on_Hf": 0.57}, "Ti": {"effective_coordination_number": 5.0, "oxygen_bond_angstrom": 1.915, "share_of_its_oxygens_on_Si": 0.36, "share_of_its_oxygens_on_Hf": 0.36}}, "Si_O_Si_bridges": 40, "oxygens_on_one_Si": 16, "O_O_bonds": 0}, "structure_from_the_learned_potentials": {"cell_angstrom": [10.5, 10.5, 29.0], "elements": "Si O O Si O O O O O O O O O O Si O O O O Si O Si O Si O O O Si O O Si O Si Si O O O O O Si O O Si Si Si Si Si O O O O O O Si Si O O O Si Si Si Si O O O O O O Si Si O O O O O Hf O O Hf Hf O O O Hf Hf O Hf O Hf O O Hf O O O O O O O O O O Hf Hf O Hf O Hf Hf Hf O O Hf O O O O O O O O Hf O O O O O O Hf O O Hf O Hf Hf O Hf O Hf Hf Hf O O O Ti O O Dy O Dy Ti O Dy Dy O Dy O Dy O O O O O O O", "tags": "011000001100101101111111010100100110011011101011111001101100001100000110122221121212221222111222221221211121111121112211121121211222111122212122111111111111111111111", "positions_angstrom": [[5.218, 5.362, 7.948], [3.898, 7.624, 10.725], [7.81, 3.781, 9.014], [4.324, 3.213, 6.059], [1.137, 1.319, 5.875], [6.629, 0.207, 6.078], [0.399, 10.289, 8.029], [4.559, 6.758, 7.389], [2.051, 4.239, 10.211], [7.76, 3.799, 15.137], [2.836, 3.386, 5.417], [2.194, 7.564, 6.605], [1.085, 8.262, 9.756], [7.838, 1.337, 8.195], [2.076, 2.822, 9.374], [9.512, 5.206, 10.193], [4.456, 1.588, 6.188], [8.799, 8.792, 9.593], [7.762, 6.526, 8.799], [9.19, 5.064, 11.816], [5.252, 5.567, 9.563], [4.756, 9.508, 9.237], [4.566, 10.39, 10.618], [5.092, 8.248, 17.858], [0.028, 6.51, 5.457], [9.766, 9.338, 13.927], [10.154, 7.907, 7.61], [2.195, 7.892, 10.913], [5.563, 3.87, 5.183], [4.366, 4.037, 7.482], [8.581, 2.94, 16.283], [4.326, 9.26, 6.237], [7.028, 4.199, 5.885], [8.646, 5.165, 8.851], [0.913, 1.919, 10.058], [3.38, 8.829, 8.601], [7.637, 2.713, 6.093], [6.087, 8.59, 9.022], [5.59, 7.534, 16.477], [1.472, 2.885, 6.154], [2.519, 4.459, 12.988], [6.698, 7.344, 10.999], [7.432, 7.87, 9.555], [0.607, 7.782, 6.287], [1.628, 4.853, 11.663], [0.201, 0.11, 6.408], [10.297, 1.331, 11.076], [4.09, 7.939, 13.976], [1.767, 6.47, 11.577], [7.896, 4.216, 12.263], [4.706, 1.84, 12.268], [1.792, 2.91, 7.745], [9.182, 0.542, 6.096], [5.174, 6.526, 10.897], [7.695, 2.258, 9.513], [9.522, 5.233, 7.506], [6.218, 2.048, 10.152], [3.539, 2.176, 9.752], [10.381, 8.952, 8.842], [7.81, 1.194, 6.593], [5.103, 0.162, 6.629], [3.623, 8.076, 7.176], [0.259, 1.546, 12.671], [8.84, 1.872, 10.606], [5.194, 0.178, 8.237], [0.514, 9.245, 5.573], [6.644, 5.122, 7.18], [0.252, 3.848, 5.681], [9.777, 5.136, 5.919], [4.758, 1.599, 10.666], [4.955, 5.661, 12.222], [8.309, 4.967, 5.197], [2.012, 10.402, 14.135], [5.454, 8.53, 21.992], [5.456, 5.811, 21.808], [1.958, 7.066, 23.389], [1.957, 5.812, 21.808], [7.188, 4.53, 20.123], [8.812, 3.426, 19.492], [5.452, 1.81, 23.381], [7.22, 9.81, 20.167], [3.703, 0.517, 23.746], [3.843, 9.949, 20.079], [7.204, 9.648, 22.278], [0.205, 4.403, 22.295], [1.952, 3.286, 21.999], [2.087, 9.316, 19.262], [7.201, 2.958, 23.815], [8.951, 1.81, 23.384], [8.954, 3.289, 22.002], [8.907, 6.924, 16.522], [3.684, 5.958, 13.953], [5.141, 1.659, 17.996], [7.204, 8.212, 23.811], [1.948, 0.562, 21.794], [8.958, 5.817, 21.814], [8.951, 0.564, 21.795], [1.956, 8.532, 21.991], [0.016, 4.99, 14.873], [0.202, 2.957, 23.817], [5.453, 0.56, 21.794], [5.098, 4.97, 14.863], [3.704, 4.4, 22.288], [5.688, 0.497, 19.669], [2.143, 9.085, 12.013], [5.46, 5.419, 19.614], [3.706, 8.214, 23.81], [1.725, 5.442, 19.571], [0.488, 6.212, 16.232], [1.227, 2.01, 17.52], [7.271, 9.6, 15.556], [3.633, 4.831, 20.1], [5.455, 7.064, 23.39], [2.374, 6.512, 15.374], [3.486, 8.482, 17.753], [4.654, 10.045, 15.269], [7.201, 0.516, 23.75], [3.708, 5.769, 23.762], [5.781, 9.734, 17.98], [9.052, 9.749, 17.842], [7.113, 7.155, 14.338], [3.705, 9.649, 22.274], [7.549, 1.779, 19.619], [0.056, 4.419, 20.151], [7.205, 5.769, 23.768], [1.129, 5.115, 17.709], [8.955, 8.535, 22.0], [0.265, 9.796, 20.121], [9.022, 0.207, 19.556], [5.455, 3.285, 21.996], [0.212, 5.77, 23.771], [1.951, 1.81, 23.382], [5.331, 4.685, 17.707], [4.159, 3.144, 16.982], [6.042, 0.662, 16.361], [1.747, 0.098, 17.688], [0.206, 9.651, 22.276], [0.2, 0.516, 23.751], [8.957, 7.067, 23.396], [9.136, 8.863, 16.151], [7.204, 4.403, 22.293], [0.164, 4.296, 12.159], [3.702, 2.958, 23.811], [0.209, 8.213, 23.81], [0.641, 10.094, 12.984], [10.104, 1.908, 18.889], [2.387, 2.747, 15.885], [6.188, 3.563, 13.524], [8.497, 3.986, 17.576], [6.997, 5.708, 16.166], [5.922, 8.516, 14.709], [6.165, 9.352, 13.066], [0.903, 3.202, 14.272], [8.149, 8.246, 12.728], [10.326, 10.21, 11.166], [4.069, 10.145, 12.993], [1.676, 7.369, 19.353], [2.658, 8.833, 15.741], [7.785, 1.578, 16.547], [5.545, 7.285, 19.07], [5.27, 2.284, 15.426], [9.262, 6.566, 12.351], [0.586, 8.321, 16.151], [10.153, 2.488, 16.036], [2.72, 2.874, 18.411]]}, "structure_after_r2SCAN": {"cell_angstrom": [10.5, 10.5, 29.0], "elements": "Si O O Si O O O O O O O O O O Si O O O O Si O Si O Si O O O Si O O Si O Si Si O O O O O Si O O Si Si Si Si Si O O O O O O Si Si O O O Si Si Si Si O O O O O O Si Si O O O O O Hf O O Hf Hf O O O Hf Hf O Hf O Hf O O Hf O O O O O O O O O O Hf Hf O Hf O Hf Hf Hf O O Hf O O O O O O O O Hf O O O O O O Hf O O Hf O Hf Hf O Hf O Hf Hf Hf O O O Ti O O Dy O Dy Ti O Dy Dy O Dy O Dy O O O O O O O", "tags": "011000001100101101111111010100100110011011101011111001101100001100000110122221121212221222111222221221211121111121112211121121211222111122212122111111111111111111111", "positions_angstrom": [[5.218, 5.362, 7.948], [4.002, 7.671, 10.664], [7.843, 3.807, 9.009], [4.324, 3.213, 6.059], [1.137, 1.319, 5.875], [6.629, 0.207, 6.078], [0.399, 10.289, 8.029], [4.559, 6.758, 7.389], [2.137, 4.312, 10.123], [7.877, 3.946, 14.908], [2.836, 3.386, 5.417], [2.194, 7.564, 6.605], [1.105, 8.243, 9.706], [7.838, 1.337, 8.195], [2.083, 2.866, 9.35], [9.587, 5.298, 10.12], [4.456, 1.588, 6.188], [8.81, 8.799, 9.586], [7.771, 6.55, 8.738], [9.279, 5.162, 11.744], [5.286, 5.558, 9.551], [4.773, 9.497, 9.235], [4.602, 10.422, 10.577], [5.287, 8.439, 17.637], [0.028, 6.51, 5.457], [9.874, 9.414, 13.767], [10.154, 7.907, 7.61], [2.273, 7.952, 10.824], [5.563, 3.87, 5.183], [4.366, 4.037, 7.482], [8.731, 3.093, 16.038], [4.326, 9.26, 6.237], [7.028, 4.199, 5.885], [8.656, 5.196, 8.841], [0.853, 2.052, 9.997], [3.38, 8.829, 8.601], [7.637, 2.713, 6.093], [6.11, 8.601, 8.973], [5.74, 7.671, 16.267], [1.472, 2.885, 6.154], [2.626, 4.527, 12.869], [6.751, 7.348, 10.945], [7.447, 7.88, 9.509], [0.607, 7.782, 6.287], [1.719, 4.932, 11.572], [0.201, 0.11, 6.408], [10.288, 1.368, 10.997], [4.185, 8.015, 13.816], [1.876, 6.543, 11.518], [7.982, 4.307, 12.113], [4.699, 1.901, 12.178], [1.792, 2.91, 7.745], [9.182, 0.542, 6.096], [5.248, 6.548, 10.864], [7.689, 2.287, 9.493], [9.522, 5.233, 7.506], [6.19, 2.123, 10.07], [3.508, 2.151, 9.694], [10.381, 8.952, 8.842], [7.81, 1.194, 6.593], [5.103, 0.162, 6.629], [3.623, 8.076, 7.176], [0.275, 1.587, 12.568], [8.79, 1.846, 10.602], [5.194, 0.178, 8.237], [0.514, 9.245, 5.573], [6.644, 5.122, 7.18], [0.252, 3.848, 5.681], [9.777, 5.136, 5.919], [4.752, 1.628, 10.595], [5.056, 5.676, 12.18], [8.309, 4.967, 5.197], [2.09, 10.499, 14.006], [5.658, 8.82, 21.689], [5.66, 6.101, 21.505], [2.162, 7.356, 23.086], [2.161, 6.102, 21.505], [7.409, 4.787, 19.831], [9.016, 3.668, 19.241], [5.656, 2.1, 23.078], [7.417, 10.07, 19.868], [3.907, 0.807, 23.443], [4.047, 10.206, 19.791], [7.408, 9.938, 21.975], [0.409, 4.693, 21.992], [2.156, 3.575, 21.696], [2.268, 9.544, 19.035], [7.405, 3.247, 23.512], [9.155, 2.1, 23.081], [9.158, 3.578, 21.7], [9.017, 7.056, 16.359], [3.742, 6.042, 13.87], [5.373, 1.855, 17.666], [7.407, 8.502, 23.508], [2.152, 0.852, 21.491], [9.162, 6.106, 21.511], [9.155, 0.853, 21.492], [2.16, 8.822, 21.688], [0.163, 5.124, 14.676], [0.406, 3.247, 23.514], [5.657, 0.849, 21.491], [5.099, 5.008, 14.816], [3.908, 4.69, 21.985], [5.886, 0.738, 19.38], [2.245, 9.173, 11.88], [5.666, 5.639, 19.361], [3.91, 8.504, 23.507], [1.915, 5.692, 19.309], [0.579, 6.329, 16.062], [1.458, 2.211, 17.293], [7.417, 9.696, 15.261], [3.823, 5.08, 19.798], [5.659, 7.354, 23.087], [2.488, 6.649, 15.268], [3.685, 8.664, 17.564], [4.782, 10.138, 15.069], [7.405, 0.806, 23.448], [3.912, 6.059, 23.46], [5.981, 9.917, 17.708], [9.217, 9.971, 17.582], [7.193, 7.214, 14.12], [3.909, 9.938, 21.971], [7.753, 2.035, 19.326], [0.253, 4.683, 19.87], [7.409, 6.059, 23.465], [1.309, 5.199, 17.474], [9.159, 8.825, 21.697], [0.457, 10.055, 19.835], [9.217, 0.463, 19.279], [5.659, 3.574, 21.693], [0.416, 6.059, 23.468], [2.155, 2.1, 23.079], [5.566, 4.848, 17.48], [4.391, 3.346, 16.654], [6.222, 0.791, 16.08], [1.949, 0.28, 17.418], [0.41, 9.94, 21.973], [0.404, 0.805, 23.448], [9.161, 7.357, 23.093], [9.271, 8.988, 15.964], [7.408, 4.692, 21.99], [0.253, 4.374, 12.048], [3.906, 3.248, 23.508], [0.413, 8.503, 23.507], [0.745, 10.171, 12.861], [10.322, 2.153, 18.629], [2.566, 2.913, 15.614], [6.233, 3.688, 13.37], [8.665, 4.171, 17.3], [7.16, 5.815, 16.008], [6.033, 8.59, 14.504], [6.248, 9.425, 12.846], [1.009, 3.288, 14.096], [8.252, 8.367, 12.578], [10.405, 10.252, 11.009], [4.154, 10.237, 12.904], [1.786, 7.602, 19.01], [2.781, 8.932, 15.607], [7.96, 1.71, 16.268], [5.771, 7.5, 18.846], [5.449, 2.37, 15.088], [9.378, 6.666, 12.259], [0.7, 8.439, 15.936], [10.305, 2.632, 15.822], [3.01, 3.032, 18.11]]}, "notes_on_the_results": {"known_limit": "Where our DFT code holds a lanthanide's 4f shell in the core, it uses pslibrary's PAW files with an added f projector. That projector was set by agreement with VASP, so a repeat in VASP isn't wholly independent. "}, "run_times": ["melt and quench of 2 cells with the learned potential PET-MAD, 64 runs (165 atoms): 1,990 to 5,839 s each on 4 vCPUs (AMD EPYC, Intel Xeon).", "r²SCAN relaxation in our DFT code, 128 runs (165 atoms): 114 to 1,464 s each on 16 vCPUs (AMD EPYC, Intel Xeon).", "HSE06 single point in our DFT code, 4 runs (165 atoms): 517 to 882 s each on 16 vCPUs (AMD EPYC)."]}